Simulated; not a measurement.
{"formula": "Ti2V2W3", "space_group": "R-3m", "property": "magnetic ground state among collinear orders", "method": {"name": "r²SCAN", "program": "dft", "known_error": "On metals of V to Ni other than oxides and halides in our tests, it told rightly whether a magnet has a net moment or is an antiferromagnet in 82 of 96, made strong magnets' net moments 14% too large on average, and gave moments to 13 of 22 that have no magnetic order. Its competing phases and elements may have used any of our builds. Put on one zero, their energies agreed within 0.13 meV per atom in nine of ten, but about one magnetic run in fifty ended in another state."}, "notes": ["The moments are spins alone, and a site's is that within a sphere whose radius is about 0.4 of its atom's shortest bond.", "A label such as W1 counts that element's sites, in the structure's order.", "The values with spin–orbit coupling rest on a further run, with no atom moved and the spins started along c. All the others leave it out.", "Moments that are too large can reverse the polarisation's sign, as they do in iron.", "In our tests r²SCAN made most magnetic metals' net moments too large, a few by over half. A weak moment can be several times too large, and even a large one may not be real."], "caution": "Some of these results are doubtful; see the notes after them.", "values": {"magnetic_order": "ferromagnetic", "kind_of_order_is_decided_in_this_method": true, "net_moment_μB_per_formula_unit": 3.23, "magnetisation_T": 0.35, "site_moments_μB": {"Ti": 0.46, "V": 1.08, "W1": -0.35, "W2": -0.03}, "spin_polarisation_at_fermi_level_percent": -39, "with_spin_orbit": {"sizes_of_spin_moments_μB": {"Ti": 0.47, "V": 1.09, "W": {"from": 0.02, "to": 0.35}}, "net_spin_moment_μB_per_formula_unit": 3.34}, "without_it_on_the_same_k_points": {"sizes_of_spin_moments_μB": {"Ti": 0.46, "V": 1.08, "W": {"from": 0.02, "to": 0.35}}, "net_spin_moment_μB_per_formula_unit": 3.29}, "list_of_orders": [{"order": "parallel spins", "energy_meV_per_magnetic_atom": 0}, {"order": "spins opposed in none of the Ti–V pairs at 2.66 Å, all of the Ti–Ti pairs at 2.86 Å, none of the V–V pairs at 3.12 Å and all at 5.26 Å (0.3 μB on Ti)", "energy_meV_per_magnetic_atom": 27}, {"order": "spins opposed in all of the V–V pairs at 3.12 Å and all at 5.26 Å (0.1 μB on Ti)", "energy_meV_per_magnetic_atom": 42}, {"order": "spins opposed in all of the Ti–V pairs at 2.66 Å, all of the Ti–Ti pairs at 2.86 Å, all of the V–V pairs at 3.12 Å and all at 5.26 Å (0.2 μB on Ti)", "energy_meV_per_magnetic_atom": 42}]}, "structure": {"cell": {"a": 4.418, "c": 19.139}, "sites": [["Ti", "6c", 0, 0, 0.4252], ["V", "6c", 0, 0, 0.2866], ["W", "3a", 0, 0, 0], ["W", "6c", 0, 0, 0.1451]], "relaxed_in": "r²SCAN", "starting_structure": "a calculated one from the Alexandria database"}, "ground_state": {"method": "r²SCAN", "program": "dft", "energy_above_hull_meV_per_atom": 22}, "notes_on_the_results": {"notes": ["By their coarse meshes of k-points, the list's energies can be several meV off.", "The polarisation is averaged over about 0.1 eV, and is negative since it favours the minority spin.", "The opposed moments on W are too small to count in the order's name, and over 0.5 μB they would make it ferrimagnetic.", "This is the lowest state found from 19 collinear starts. The list's distances and energies, per V, are from rougher runs with fewer k-points, on the structure relaxed from parallel spins. With the two compared states relaxed and with the full k-points, the best other state lies 18.5 meV per V higher. The list leaves out further states, from +44 up."]}}